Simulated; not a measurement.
{"formula": "Ra2La4CuPtO10", "space_group": "Cmmm", "property": "refractive index and optical absorption", "method": {"name": "r²SCAN by independent particles, moved to HSE06's gap, without excitons, local fields, phonons or spin–orbit coupling", "program": "dft", "known_error": "We have no test on magnets, and in our tests on 54 other crystals with direct gaps over 1.2 eV, it missed the refractive index measured below the gap by 3% on average."}, "notes": ["Spin–orbit coupling, which is left out, narrows the band gap by an estimated 0.11 eV, and may move the onsets by as much.", "The onsets share the error of HSE06's gap. In our tests on nine magnetic oxides of copper, HSE06's gap was always wider than the measured one, by 1.4 eV on average.", "Coordinates of k are in the reciprocal axes of the conventional cell.", "The remaining notes are on the crystal's structure and ground state.", "Nearly all the compounds of Ra from which the hull is built are copies of like elements' compounds, so a missing competing phase is likelier than usual.", "With spin–orbit coupling a gap in r²SCAN is usually too narrow, so it needn't be nearer the real one than the gap without.", "r²SCAN can choose the wrong magnetic order, or give one to a crystal that really has none."], "caution": "Some of these results are doubtful; see the notes after them.", "values": {"refractive_index_at_long_wavelengths": 2.11, "electronic_permittivity": 4.47, "refractive_index_at_589_nm": 2.16, "refractive_index_at_589_nm_by_polarisation": {"along a": 2.16, "along b": 2.15, "along c": 2.19}, "birefringence_at_long_wavelengths": 0.031, "birefringence_at_589_nm": 0.039, "abbe_number": 30, "onset_of_direct_absorption_at_1_per_μm_eV": 3.3, "onset_above_band_gap_eV": 0.02, "onset_of_direct_absorption_at_10_per_μm_eV": 5.01, "direct_absorption_at_589_nm_per_μm": 0, "efficiency_of_an_ideal_solar_cell_0.5_μm_thick_by_direct_absorption_percent": 1.9}, "structure": {"cell": {"a": 9.745, "b": 9.825, "c": 5.942}, "sites": [["Ra", "4e", 0.25, 0.25, 0], ["La", "4h", 0.1731, 0, 0.5], ["La", "4j", 0, 0.3223, 0.5], ["Cu", "2a", 0, 0, 0], ["Pt", "2b", 0.5, 0, 0], ["O", "4f", 0.25, 0.25, 0.5], ["O", "8n", 0, 0.1356, 0.2412], ["O", "8o", 0.3585, 0, 0.2471]], "relaxed_in": "r²SCAN", "starting_structure": "a guess, made by putting other elements into another crystal's structure, with its cell estimated from like compounds, by learned potentials and a fit to DFT's volumes"}, "ground_state": {"method": "r²SCAN", "program": "dft", "energy_above_hull_meV_per_atom": 0, "magnetic_order": "ferromagnetic", "kind_of_order_is_decided_in_this_method": false}, "notes_on_the_results": {"notes": ["Every transition is moved up by 1.73 eV, which makes the least direct gap 3.29 eV, as in HSE06. That is also its band gap, to within 0.02 eV.", "The transition across r²SCAN's least direct gap, at a point near k = (0, 0.66, 0.5), is weak: its Kane energy 2|p|²/m is 0.08 eV, as a mean over polarisations (0.00 along a, 0.00 along b and 0.25 along c). No transition at that point up to 3.0 eV higher has a mean Kane energy of 1 eV.", "Some polarisation reaches 1 per μm at 3.29 eV, and at 3.56 eV all of them do, a spread of 0.28 eV. By axis, it is first reached at 3.54 eV along a, 3.36 eV along b and 3.29 eV along c.", "Up to 10 eV, the mean ε₂, smoothed by 0.1 eV, has a peak of 0.48 at 3.6 eV.", "The shift exceeds the gap that it corrects, so the strength of the absorption near the edge is uncertain. Where that absorption is strong, the index is uncertain too, even at long wavelengths. In a magnet one shift for all transitions is crude, and those within an ion's own shell, which colour many such crystals, are missing. If p, d or f levels of Pt form a band edge, spin–orbit coupling mixes them, which can brighten a weak or forbidden transition, though not one that parity forbids, and can shrink the spread between polarisations. r²SCAN misplaces the f levels of La, so the transitions from or to them are unreliable.", "The remaining notes are on the crystal's structure and ground state.", "The magnetic order is undecided, since the lowest states are too close to rank with confidence.", "Without a U, the gap in r²SCAN of a compound with moments on an open d shell can be several times too narrow."]}, "run_times": {"this_property": ["HSE06 single point with band energies (18 atoms, 36 k-points, bands at 5 k-points, spin-polarised): 46 s on 32 vCPUs (Intel Xeon).", "r²SCAN single point with independent-particle optics, 2 runs (18 atoms, 128 k-points, spin-polarised): 54 s (1 k-point for the optics, 90 empty bands) and 11 min (122 empty bands, k·p interpolation between the k-points) on 16 vCPUs.", "Together these used 3.7 vCPU-hours."]}}